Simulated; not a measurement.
{"series": "Be on In's site in different crystals", "what_changes": "the host, in order of its band gap", "about": "These values are gathered from the members' own records, and the series may have further members that aren't given here. A pair of members is compared in the methods that have both. The methods disagree on it if two put it in opposite orders, each by more than any stated margin, and it's otherwise too close to tell if one is within that margin. Signs are counted likewise. A percentage is null where the mean size is within the margin. Agreement between methods doesn't show that they're right.", "quantities": [{"quantity": "the donor level, at which it stops being positive, in eV below the conduction-band bottom", "methods_and_checks": ["Each member is one guest atom in a supercell at one k-point, corrected for the cell's size, and usually by a larger cell in r²SCAN, which in narrow gaps has four. With VASP its structures were searched for in PBEsol and relaxed in r²SCAN, with rVV10 where that is named. The hybrids HSE06 and DD-RSH-CAM, in our DFT code, start mainly from those and from each other's, and r²SCAN's levels are set against HSE06's band edges, so the three aren't independent. Spin–orbit coupling is left out. Where an element has several sites, members may be on different ones. A value that isn't settled is left out, and the members' own records have further doubts. On 104 measured levels r²SCAN was 14% of the gap off on average, which passed our mark. It missed on 3d metals on a site and in Ge. On 105 measured levels HSE06 was 13% of the gap off on average, which passed our mark. It missed on 3d metals on a site, on interstitials and in Ge. On 98 measured levels DD-RSH-CAM was 16% of the gap off on average, which passed our mark. It missed on 3d metals on a site, on interstitials, in Ge, on single acceptors, on interstitial hydrogen and on 3d metals. The tests of the method as it's run here weren't blind: the calculation, and our rules for which values count, were refined after results on those cases had been seen, though nothing was fitted to them. In earlier blind tests against measurement, all three passed our mark on hydrogen and missed it on single donors, and r²SCAN passed it on 3d metals and missed it on single acceptors. A level in the gap is never negative, so the tally of signs says nothing here."], "members": [{"member": "InSb (F-43m)", "note": "None was found in each method."}, {"member": "InAs (F-43m)", "note": "None was found in each method."}, {"member": "In3AlAs4 (P-43m)", "note": "None was found in each method."}, {"member": "InP (F-43m)", "note": "None was found in each method."}, {"member": "In2O3 (Ia-3)", "note": "It is (+1/−1) in each method.", "r²SCAN": 1.22, "HSE06": 1.1, "DD-RSH-CAM": 1.3}, {"member": "ZnInGaO4 (R3m)", "note": "It is (+1/−1) in HSE06 and DD-RSH-CAM. It rests on a trapped carrier's orbital in r²SCAN.", "r²SCAN": 2.14, "HSE06": 1.96, "DD-RSH-CAM": 2.23}, {"member": "InAl3As4 (P-43m)", "note": "None was found in each method."}, {"member": "InAlP2 (P-4m2)", "note": "None was found in each method."}, {"member": "InAl3P4 (P-43m)", "note": "None was found in each method."}, {"member": "InAl7N8 (Cm)", "note": "It is (+3/0) in DD-RSH-CAM. None is counted, though there may be one, in r²SCAN and HSE06. In DD-RSH-CAM a state came from a start with a further trapped hole, which r²SCAN wasn't given.", "DD-RSH-CAM": 4.68}], "agreement": {"margin": 0.05, "all methods": {"on_each_member's_sign": {"agree": 2, "disagree": 0}, "on_each_pair's_order": {"agree": 1, "disagree": 0}}, "r²SCAN against DD-RSH-CAM": {"on_each_member's_sign": {"agree": 2, "disagree": 0}, "on_each_pair's_order": {"agree": 1, "disagree": 0}, "mean_difference": -0.085, "mean_absolute_difference_as_percent_of_the_mean_size": 4.8, "mean_absolute_difference_in_changes_between_members_as_percent_of_their_mean_size": 1.1}, "HSE06 against DD-RSH-CAM": {"on_each_member's_sign": {"agree": 2, "disagree": 0}, "on_each_pair's_order": {"agree": 1, "disagree": 0}, "mean_difference": -0.235, "mean_absolute_difference_as_percent_of_the_mean_size": 13.3, "mean_absolute_difference_in_changes_between_members_as_percent_of_their_mean_size": 7.5}}}, {"quantity": "the acceptor level, at which it turns negative, in eV above the valence-band top", "methods_and_checks": ["Each member is one guest atom in a supercell at one k-point, corrected for the cell's size, and usually by a larger cell in r²SCAN, which in narrow gaps has four. With VASP its structures were searched for in PBEsol and relaxed in r²SCAN, with rVV10 where that is named. The hybrids HSE06 and DD-RSH-CAM, in our DFT code, start mainly from those and from each other's, and r²SCAN's levels are set against HSE06's band edges, so the three aren't independent. Spin–orbit coupling is left out. Where an element has several sites, members may be on different ones. A value that isn't settled is left out, and the members' own records have further doubts. On 104 measured levels r²SCAN was 14% of the gap off on average, which passed our mark. It missed on 3d metals on a site and in Ge. On 105 measured levels HSE06 was 13% of the gap off on average, which passed our mark. It missed on 3d metals on a site, on interstitials and in Ge. On 98 measured levels DD-RSH-CAM was 16% of the gap off on average, which passed our mark. It missed on 3d metals on a site, on interstitials, in Ge, on single acceptors, on interstitial hydrogen and on 3d metals. The tests of the method as it's run here weren't blind: the calculation, and our rules for which values count, were refined after results on those cases had been seen, though nothing was fitted to them. In earlier blind tests against measurement, all three passed our mark on hydrogen and missed it on single donors, and r²SCAN passed it on 3d metals and missed it on single acceptors. A level in the gap is never negative, so the tally of signs says nothing here."], "members": [{"member": "InSb (F-43m)", "note": "A hydrogen-like model gives it in each method.", "r²SCAN+rVV10": 0.02, "HSE06": 0.02, "DD-RSH-CAM": 0.02}, {"member": "InAs (F-43m)", "note": "A hydrogen-like model gives it in each method.", "r²SCAN+rVV10": 0.02, "HSE06": 0.02, "DD-RSH-CAM": 0.02}, {"member": "In3AlAs4 (P-43m)", "note": "A hydrogen-like model gives it in each method.", "r²SCAN+rVV10": 0.04, "HSE06": 0.04, "DD-RSH-CAM": 0.04}, {"member": "InP (F-43m)", "note": "A hydrogen-like model gives it in each method.", "r²SCAN+rVV10": 0.04, "HSE06": 0.04, "DD-RSH-CAM": 0.04}, {"member": "In2O3 (Ia-3)", "note": "It is (+1/−1) in each method.", "r²SCAN": 1.39, "HSE06": 1.51, "DD-RSH-CAM": 2.37}, {"member": "ZnInGaO4 (R3m)", "note": "It is (+1/−1) in HSE06 and DD-RSH-CAM. It rests on a trapped carrier's orbital in r²SCAN.", "r²SCAN": 0.9, "HSE06": 1.1, "DD-RSH-CAM": 2.25}, {"member": "InAl3As4 (P-43m)", "note": "A hydrogen-like model gives it in each method.", "r²SCAN": 0.09, "HSE06": 0.09, "DD-RSH-CAM": 0.09}, {"member": "InAlP2 (P-4m2)", "note": "A hydrogen-like model gives it in each method.", "r²SCAN": 0.06, "HSE06": 0.06, "DD-RSH-CAM": 0.06}, {"member": "InAl3P4 (P-43m)", "note": "A hydrogen-like model gives it in each method.", "r²SCAN": 0.14, "HSE06": 0.14, "DD-RSH-CAM": 0.14}, {"member": "InAl7N8 (Cm)", "note": "It rests on a trapped carrier's orbital in r²SCAN. In DD-RSH-CAM a state came from a start with a further trapped hole, which r²SCAN wasn't given.", "r²SCAN": 1.32, "HSE06": 1.03, "DD-RSH-CAM": 1.72}], "agreement": {"margin": 0.05, "all methods": {"on_each_member's_sign": {"agree": 6, "disagree": 0, "too_close_to_tell": 4}, "on_each_pair's_order": {"agree": 30, "disagree": 1, "too_close_to_tell": 14}}, "DD-RSH-CAM against HSE06": {"on_each_member's_sign": {"agree": 6, "disagree": 0, "too_close_to_tell": 4}, "on_each_pair's_order": {"agree": 31, "disagree": 0, "too_close_to_tell": 14}, "mean_difference": 0.27, "mean_absolute_difference_as_percent_of_the_mean_size": 66.7, "mean_absolute_difference_in_changes_between_members_as_percent_of_their_mean_size": 75.5}, "r²SCAN against HSE06": {"on_each_member's_sign": {"agree": 6, "disagree": 0}, "on_each_pair's_order": {"agree": 12, "disagree": 1, "too_close_to_tell": 2}, "mean_difference": -0.005, "mean_absolute_difference_as_percent_of_the_mean_size": 15.5, "mean_absolute_difference_in_changes_between_members_as_percent_of_their_mean_size": 25.2}, "r²SCAN+rVV10 against HSE06": {"on_each_member's_sign": {"agree": 0, "disagree": 0, "too_close_to_tell": 4}, "on_each_pair's_order": {"agree": 0, "disagree": 0, "too_close_to_tell": 6}, "mean_difference": 0.0, "mean_absolute_difference_as_percent_of_the_mean_size": null, "mean_absolute_difference_in_changes_between_members_as_percent_of_their_mean_size": null}}}, {"quantity": "formation energy from the elements at 0 K, with the Fermi level in mid-gap, in eV", "methods_and_checks": ["The guest comes from its element at 0 K, and any atom that it replaces returns to its own, so no compound limits their chemical potentials. The Fermi level is in the middle of HSE06's gap, and each method has its own lowest charge there. The elements have r²SCAN's structures and magnetic orders in each method, but for weak moments and moves worth under 0.05 eV, and any change that r²SCAN found in a larger supercell is added in each. Unless it's noted otherwise, the r²SCAN and rev-vdW-DF2 values are VASP's, shifted by our DFT code's difference from it on single points in r²SCAN. The HSE06 value comes from the same code and supercells as its levels, with no dispersion forces. The rev-vdW-DF2 value comes from single points in VASP on r²SCAN's structures and spins, at each charge within 0.5 eV of the lowest in r²SCAN. HSE06's and rev-vdW-DF2's formation energies haven't been checked against measurements."], "members": [{"member": "InSb (F-43m)", "r²SCAN+rVV10": 0.95, "HSE06": 0.87, "rev-vdW-DF2": 0.54}, {"member": "InAs (F-43m)", "r²SCAN+rVV10": 0.93, "HSE06": 0.89, "rev-vdW-DF2": 0.44}, {"member": "In3AlAs4 (P-43m)", "r²SCAN+rVV10": 0.72, "HSE06": 0.65, "rev-vdW-DF2": 0.21}, {"member": "InP (F-43m)", "r²SCAN+rVV10": 0.59, "HSE06": 0.56, "rev-vdW-DF2": 0.06}, {"member": "In2O3 (Ia-3)", "r²SCAN": 1.56, "HSE06": 1.12, "rev-vdW-DF2": 0.88}, {"member": "ZnInGaO4 (R3m)", "r²SCAN": 1.32, "HSE06": 1.14, "rev-vdW-DF2": 0.82}, {"member": "InAl3As4 (P-43m)", "r²SCAN": 0.32, "HSE06": 0.23, "rev-vdW-DF2": -0.16}, {"member": "InAlP2 (P-4m2)", "r²SCAN": 0.28, "HSE06": 0.23, "rev-vdW-DF2": -0.21}, {"member": "InAl3P4 (P-43m)", "r²SCAN": 0.35, "HSE06": 0.27, "rev-vdW-DF2": -0.14}, {"member": "InAl7N8 (Cm)", "note": "In DD-RSH-CAM a state came from a start with a further trapped hole, which r²SCAN wasn't given.", "r²SCAN": -1.56, "HSE06": -1.67, "rev-vdW-DF2": -2.04}], "agreement": {"margin": 0.1, "all methods": {"on_each_member's_sign": {"agree": 6, "disagree": 3, "too_close_to_tell": 1}, "on_each_pair's_order": {"agree": 39, "disagree": 0, "too_close_to_tell": 6}}, "rev-vdW-DF2 against HSE06": {"on_each_member's_sign": {"agree": 6, "disagree": 3, "too_close_to_tell": 1}, "on_each_pair's_order": {"agree": 39, "disagree": 0, "too_close_to_tell": 6}, "mean_difference": -0.389, "mean_absolute_difference_as_percent_of_the_mean_size": 51.0, "mean_absolute_difference_in_changes_between_members_as_percent_of_their_mean_size": 11.0}, "r²SCAN against HSE06": {"on_each_member's_sign": {"agree": 6, "disagree": 0}, "on_each_pair's_order": {"agree": 11, "disagree": 0, "too_close_to_tell": 4}, "mean_difference": 0.158, "mean_absolute_difference_as_percent_of_the_mean_size": 20.4, "mean_absolute_difference_in_changes_between_members_as_percent_of_their_mean_size": 13.5}, "r²SCAN+rVV10 against HSE06": {"on_each_member's_sign": {"agree": 4, "disagree": 0}, "on_each_pair's_order": {"agree": 4, "disagree": 0, "too_close_to_tell": 2}, "mean_difference": 0.055, "mean_absolute_difference_as_percent_of_the_mean_size": 7.4, "mean_absolute_difference_in_changes_between_members_as_percent_of_their_mean_size": 14.9}}}]}